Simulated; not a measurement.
{"formula": "RbLuCuTe3", "space_group": "Cmcm", "property": "orbital make-up of the electronic states", "method": {"name": "r²SCAN+rVV10, with Löwdin's projections of the states", "program": "our DFT code", "known_error": "In our tests on 61 crystals, our DFT code and VASP agreed within 0.05 eV on a centre and 1 point on a share nine times in ten, but another choice of orbitals often changes a share by 10 to 60% of itself, and typically moves a centre by 0.1 eV, or by 0.3 for an early metal's d and 0.7 for a metal's p."}, "notes": ["Our DFT code projects the states on free atoms' orbitals, made orthogonal by Löwdin's method, and our own script averages over energy, so counts and shares are approximate.", "A shell's centre is the mean energy of the middle 80% of its filled states, over all its element's atoms, and its marks are the means around their 10% and 90% points. Its count includes its share of the bonds, so a formally empty shell has one too.", "Energies are from the Fermi level, and states are counted down to −12 eV, or −17 for Rb 4p, Lu 5d, Te 5s and Te 5p. A shell may have gaps between its marks, so its centre is a mean and needn't be a level. Weight in a distant band can pull a mark far out, and the centre too.", "Densities of states are of both spins, and are converged to about 5%, except beside narrow peaks and in dips. Those at the Fermi level are averaged over about 0.1 eV, so beside a steep edge they take in its tail.", "The empty d shell of Rb isn't projected on, though those of Ca, Sr and Ba are. So the other atoms' figures take in part of that weight, and can read up to about a fifth higher than they would beside one of those three.", "The rest of the states lies in shells that aren't named, such as most elements' outer s, or in no orbital, as between the atoms. Most metals' empty p shells aren't projected on, so their neighbours' counts and shares take in part of that weight.", "The d shell of Lu is wide enough to take in part of the neighbours' states, so its weight in the filled states and at the Fermi level can be too high.", "r²SCAN puts Lu's filled 4f levels too high, so their centre is too shallow.", "These states are calculated without spin–orbit coupling, which would split Lu 4f, Rb 4p and Te 5p."], "values": {"filled_shells": {"Rb 4p": {"electrons_per_atom": 6.0, "centre_eV": -11.08, "lower_mark_eV": -11.4, "upper_mark_eV": -10.5}, "Lu 5d": {"electrons_per_atom": 2.1, "centre_eV": null, "lower_mark_eV": null, "upper_mark_eV": -0.7}, "Lu 4f": {"electrons_per_atom": 14.0, "centre_eV": -4.61, "lower_mark_eV": -4.7, "upper_mark_eV": -4.6}, "Cu 3d": {"electrons_per_atom": 9.7, "centre_eV": -2.21, "lower_mark_eV": -3.0, "upper_mark_eV": -0.8}, "Te 5s": {"electrons_per_atom": 1.8, "centre_eV": -10.48, "lower_mark_eV": -11.4, "upper_mark_eV": -8.3}, "Te 5p": {"electrons_per_atom": 4.7, "centre_eV": -1.96, "lower_mark_eV": -3.8, "upper_mark_eV": -0.4}}, "states_at_the_fermi_level_per_eV_per_atom": 0.48, "mean_states_per_eV_per_atom_in_ranges_from_the_fermi_level": {"−1.5 to 0 eV": 0.99, "−0.3 to 0 eV": 0.93, "0 to 0.3 eV": 0.27, "0 to 1.5 eV": 0.11}, "shares_at_the_fermi_level_percent": {"Te 5p": 74, "Cu 3d": 18, "Lu 5d": 5, "Te 5s": 1, "the rest": 3}, "states_at_the_fermi_level_per_eV_per_atom_of_its_element": {"Lu 5d": 0.14, "Lu 4f": 0.007, "Cu 3d": 0.51, "Te 5s": 0.005, "Te 5p": 0.71}}, "structure": {"cell": {"a": 4.118, "b": 16.551, "c": 11.09}, "sites": [["Rb", "4c", 0, 0.2538, 0.25], ["Lu", "4a", 0, 0, 0], ["Cu", "4c", 0, 0.5329, 0.25], ["Te", "4c", 0, 0.9341, 0.25], ["Te", "8f", 0, 0.3754, 0.5603]], "relaxed_in": "r²SCAN+rVV10", "starting_structure": "a calculated one from the Open Quantum Materials Database"}, "ground_state": {"method": "r²SCAN+rVV10", "program": "our DFT code", "energy_above_hull_meV_per_atom": 30, "magnetic_order": "none"}, "notes_on_the_results": {"notes": ["Part of Lu 5d lies far down, among the s bands, which pull its lower mark down to −10.2 eV, and can pull its centre too, which comes out at −2.89 eV, so neither is given as a value.", "Within 1.5 eV of the Fermi level the density of states, per eV and atom and averaged over about 0.1 eV, is highest (1.20) at −1.20 eV. It stays above half of that from −1.98 to −0.03 eV, which reaches beyond those 1.5 eV. Within 1.5 eV of the Fermi level it is lowest (0.000) at the upper end of that range.", "The remaining notes are on the crystal's structure and ground state.", "Spin–orbit coupling takes the ground state's density of states at the Fermi level from 0.48 to 0.37 per eV per atom."]}, "run_times": {"this_property": ["Our DFT code, r²SCAN+rVV10 single point with density of states (12 atoms, 324 k-points, 1,734-point k-mesh for the density of states): 80 s on 16 vCPUs (AMD EPYC)."]}}